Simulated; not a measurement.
{"formula": "CoGa3", "space_group": "Cmcm", "property": "magnetocrystalline anisotropy and orbital moments", "method": {"name": "r²SCAN with spin–orbit coupling, in the projected form, by second variation, summed by tetrahedra", "program": "dft", "known_error": "On 20 ferromagnetic metals in our tests, given their measured structures and orders, it had the measured easy direction for 16 and the anisotropy constant within a factor of two for 10, but another order can reverse its sign. r²SCAN has no unique form for spins that can tilt. On 60 random magnets with small cells, in the DFT code but with smearing, older PAW data and coarser k-meshes, the spin–orbit part in its multicollinear form, which we trust less, differed from the projected form's by a median of 21%, and had the other sign for 6. In the projected form, second variation came within 10% of self-consistent runs for 56 of the 58 of those that had both."}, "notes": ["The anisotropy is for 0 K, and includes the dipolar energy. We haven't tested the orbital moments against measurements.", "The remaining notes are on the crystal's structure and ground state.", "r²SCAN puts the magnetic metals Cr, Fe and Co too low in energy beside many of their compounds, so one that has been made can seem unstable, most of all where that element is among its competing phases.", "r²SCAN can give a metal moments that are too large, or that the real one lacks, and can choose the wrong order."], "caution": "The crystal's structure or ground state is in some doubt; see the notes after the results.", "values": {"anisotropy_constant_MJ_per_m3": 0.0037, "anisotropy_energy_meV_per_magnetic_atom": 0.0013, "easy_axis": "c", "hard_axis": "b", "direction_is_clear_of_the_k_point_error": false, "orbital_moments_μB": {"spins along c": {"Co": 0.026}, "spins along a": {"Co": 0.019}}}, "structure": {"cell": {"a": 3.099, "b": 8.891, "c": 8.277}, "sites": [["Co", "4c", 0, 0.2342, 0.25], ["Ga", "4c", 0, 0.9521, 0.25], ["Ga", "8f", 0, 0.3621, 0.5431]], "relaxed_in": "r²SCAN", "starting_structure": "a calculated one from the Alexandria database"}, "ground_state": {"method": "r²SCAN", "program": "dft", "energy_above_hull_meV_per_atom": 77, "magnetic_order": "antiferromagnetic"}, "notes_on_the_results": {"notes": ["In the calculated order, spins are parallel out to 3.10 Å, and opposed in all of the Co–Co pairs at 4.43 Å and in none at 4.71 Å. The real crystal's pattern can be another.", "Spin–orbit coupling is added to the collinear state by second variation. In r²SCAN the spin moments within atomic spheres are Co ±0.72 μB.", "The easiest direction comes out as c. Spins along a cost 0.0013 meV per magnetic atom more, and along b, the hardest, 0.0293. The barrier between the first two is K = 0.0037 MJ/m³, to within about 0.0327 from the k-points and how they are summed. K is too near its error, so which direction is easier isn't settled.", "In meV per magnetic atom, the energy along a less that along c is made of +0.0068 from spin–orbit coupling in second variation with smearing, −0.0017 from removing the smearing and −0.0038 from the dipolar fields between the atoms (without a sample's shape). Half the change in each element's spin–orbit energy is Co +0.0065, Ga +0.0002. That splits what two elements cause together equally between them, and would add up to the first part if second order were exact.", "Orbital moments are means over a site's atoms, projected on orthogonalised (Löwdin) atomic orbitals, in second variation, and positive where parallel to the atom's spin.", "The dipolar part is summed over the spin density of the run without spin–orbit coupling. It leaves out each atom's field on itself, taking an atom to be all the points that lie nearest to it. With touching spheres as the atoms, it would be −0.0037 meV per magnetic atom, in place of −0.0038.", "In its projected form, r²SCAN sees the spin density only along the direction that is being tested, so a tilt of the spins away from that direction has no exchange field.", "The finest k-mesh has 2,592 points. The directions' energies are summed on it by tetrahedra, which have no smearing but converge more slowly with the k-mesh. The density, the spin and orbital moments and the elements' shares have a Gaussian smearing of 0.1 eV. The PAW data and the cutoff, of 561 eV, are the defaults of the DFT code.", "The remaining notes are on the crystal's structure and ground state.", "The crystal lies 77 meV per atom above another structure of this formula, a measured one (COD 1536084) in space group P4_2/mnm."]}, "run_times": {"this_property": ["r²SCAN single point (8 atoms, 324 k-points, spin-polarised): 29 s on 4 vCPUs (Intel Xeon).", "NumPy and SciPy, dipolar sum over the spin density: 3 s on 4 vCPUs (Intel Xeon).", "r²SCAN single point with force-theorem magnetic anisotropy, continued from the converged state (8 atoms, 324 k-points, 2,592-point k-mesh for the non-self-consistent bands, spin-polarised): 4.9 min on 4 vCPUs (Intel Xeon).", "Together these used 22 vCPU-minutes."]}}